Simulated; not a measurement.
{"material": "amorphous SiO₂/largely crystalline HfO₂ with an oxide layer of 50% Ga and 50% Y", "family": "dipole layers between amorphous silica and largely crystalline hafnia", "design": {"dopant": "Ga", "codopant": "Y", "share": 50}, "added_cations_1e14_per_cm2": {"Ga": 3.63, "Y": 3.63}, "method": "Learned potentials made this structure. NEP89 quenched the two films, and PET-MAD relaxed them, and then, with every mass set to 25 u, melted the middle of the stack at 5000 K, held it at 3200 K for 4.5 ps, cooled it to 1400 K in 9 ps and then to 100 K, and relaxed it. r²SCAN at 500 eV (PAW, Γ point, dipole correction) then relaxed it for up to 12 steps, towards 0.12 eV/Å. Atoms tagged 0 stayed where the potentials put them, and those tagged 2 moved as one body. The undoped stacks' and crystalline oxides' values were calculated beforehand in the DFT code, with the same PAW files. A threshold shift is the vacuum step of a blank, which is the same stack with a layer of HfO₂, less this stack's.", "check_against_measurements": "This method missed its check: for six elements, differences between mean shifts were 0.32 V off, where 0.25 was allowed and predicting no change gives 0.44. That supports a large change's direction, and not its size. The other quantities are unchecked. No measured shift was compared for Ga. Measured with Y alone, in other stacks: −0.14 V for 0.1 nm of its oxide, and −0.22 V for 0.7 nm (Zheng et al., IEEE Transactions on Electron Devices, 2022).", "limits": "There is no silicon channel, gate metal or fixed charge, and the layer was put at the interface by hand. The potentials have no explicit long-range electrostatics. PET-MAD's energies favour large dipoles more than r²SCAN's do, so it probably exaggerates differences between layers. The slab's free faces can set its gap. The melt's height is fixed by an assumed volume for each oxide, which the added thickness mostly repeats.", "note": "This is one small glass. Its step scatters from glass to glass by 0.6 to 1.2 V, depending on the layer, so only the mean of many is a prediction. A state's shares are as the DFT code divides it among the atoms, and another division would give other shares.", "zero_of_the_shifts": "The blank only adds HfO₂ to HfO₂, which should shift nothing, yet its vacuum step lies 0.26 ± 0.05 V from that of the stack with no layer, for an unknown cause. So the zero of these shifts is unsure by about that much, and those from the blank were mostly more negative than the measured ones. This layer's mean shift is negative from the blank and positive from the stack with no layer, so the calculation doesn't show which way it moves a threshold.", "threshold_shift_of_all_cells_V": {"mean": -0.249, "standard_error": 0.071, "cells": 126, "mean_from_the_stack_with_no_layer": 0.009}, "r2SCAN": {"vacuum_step_hafnia_less_silica_eV": -1.035, "slab_gap_eV": 3.842, "highest_filled_state_shares": {"O": 0.94, "Si": 0.0, "Hf": 0.05, "Y": 0.0, "Ga": 0.0}, "lowest_empty_state_shares": {"O": 0.51, "Si": 0.01, "Hf": 0.36, "Y": 0.05, "Ga": 0.07}, "threshold_shift_V": 0.119, "largest_force_left_eV_per_angstrom": 0.11, "dopants": {"Ga": {"effective_coordination_number": 3.87, "oxygen_bond_angstrom": 1.839, "share_of_its_oxygens_on_Si": 0.47, "share_of_its_oxygens_on_Hf": 0.47}, "Y": {"effective_coordination_number": 5.88, "oxygen_bond_angstrom": 2.305, "share_of_its_oxygens_on_Si": 0.39, "share_of_its_oxygens_on_Hf": 0.61}}, "Si_O_Si_bridges": 41, "oxygens_on_one_Si": 14, "O_O_bonds": 0}, "structure_from_the_learned_potentials": {"cell_angstrom": [10.5, 10.5, 29.0], "elements": "O O O O O O O O O O Si O O Si O Si O Si Si Si O O Si O Si Si O O O O O O O O O Si Si Si Si O O O O Si Si Si Si O O O O O O Si O Si Si Si O Si Si O O O Si O O O O O O O O O Hf O O Hf O O O O Hf Hf O Hf Hf O O O O O O O Hf Hf Hf O O O Hf O O O O Hf O O O O O Hf Hf O O O O Hf O O O Hf Hf O O Hf Hf O O O Hf O Hf O O Hf Hf O Hf O Hf O O O O O Y O O Ga Ga O Y Ga O Y Ga Y O O O O O O", "tags": "11111101011001100110110011000111111010000000110010101101010001010100000021221212222211112112111112211221111222121222221121212211222221111121221111111111111111111111", "positions_angstrom": [[0.422, 6.115, 13.646], [6.001, 3.577, 14.338], [9.155, 9.531, 10.545], [0.639, 0.823, 10.427], [9.786, 5.979, 11.149], [9.332, 6.261, 16.141], [4.453, 9.65, 6.784], [6.181, 1.052, 13.18], [8.537, 1.467, 6.335], [8.0, 5.146, 13.92], [4.388, 5.149, 11.909], [7.376, 3.233, 5.022], [0.946, 4.693, 7.024], [2.991, 2.574, 12.413], [5.649, 0.26, 10.668], [6.876, 3.673, 8.945], [5.668, 2.308, 6.547], [5.06, 0.337, 12.175], [0.754, 2.478, 10.298], [7.638, 4.477, 6.063], [7.66, 4.665, 9.962], [6.981, 2.106, 9.412], [7.037, 1.801, 5.807], [3.736, 7.984, 8.842], [9.946, 2.056, 15.331], [10.223, 10.242, 9.582], [4.227, 7.091, 6.436], [0.634, 2.072, 6.615], [2.06, 8.692, 6.917], [1.319, 7.756, 12.036], [3.996, 3.596, 11.704], [4.038, 5.902, 10.507], [3.609, 1.053, 12.23], [9.966, 3.496, 10.245], [9.298, 7.985, 12.817], [10.15, 5.696, 7.047], [6.953, 4.232, 13.072], [1.544, 3.213, 7.353], [5.978, 0.838, 9.194], [6.539, 0.26, 5.43], [0.088, 8.867, 8.749], [5.784, 6.479, 8.412], [7.687, 3.846, 7.561], [4.573, 2.698, 7.673], [5.984, 8.277, 12.244], [4.811, 7.016, 9.616], [0.469, 8.68, 7.167], [9.09, 5.178, 5.922], [5.717, 7.754, 10.746], [5.279, 3.87, 8.587], [5.996, 5.092, 12.114], [10.352, 9.984, 6.392], [1.569, 2.779, 11.674], [8.809, 9.374, 12.1], [9.738, 0.863, 8.522], [10.485, 6.916, 12.294], [5.798, 6.813, 6.805], [9.276, 4.967, 9.977], [4.536, 1.378, 8.629], [9.944, 0.983, 6.921], [3.575, 8.362, 7.254], [4.162, 7.279, 15.592], [6.461, 5.6, 5.976], [9.659, 1.773, 16.868], [6.073, 9.755, 6.646], [2.972, 2.713, 14.024], [9.519, 5.755, 8.541], [6.605, 8.215, 6.494], [3.15, 3.108, 7.012], [6.627, 10.364, 8.062], [1.504, 2.949, 8.941], [10.481, 7.232, 6.65], [4.492, 1.375, 22.161], [6.426, 2.279, 16.708], [0.99, 8.096, 23.55], [0.987, 9.35, 21.967], [5.283, 8.87, 17.969], [6.238, 5.512, 22.45], [4.749, 9.294, 12.682], [0.992, 6.624, 22.163], [6.238, 4.137, 23.92], [7.986, 9.352, 21.968], [9.739, 5.513, 22.45], [4.491, 2.844, 23.552], [0.429, 7.584, 18.808], [1.074, 4.119, 19.848], [7.547, 6.9, 14.938], [9.652, 5.116, 20.221], [7.989, 6.627, 22.16], [8.381, 1.978, 14.712], [0.985, 10.412, 18.253], [0.992, 4.099, 21.97], [6.115, 0.103, 20.258], [2.667, 0.109, 20.326], [1.064, 9.159, 19.841], [9.595, 0.905, 18.653], [2.534, 0.992, 15.084], [2.741, 1.697, 23.978], [2.739, 4.138, 23.929], [8.158, 2.119, 19.409], [7.701, 4.025, 19.895], [9.735, 1.698, 23.978], [2.741, 6.948, 23.978], [6.212, 5.38, 20.325], [2.49, 1.94, 16.734], [4.435, 4.497, 19.69], [0.798, 5.053, 18.111], [6.239, 9.388, 23.926], [7.99, 1.38, 22.152], [4.49, 6.627, 22.159], [9.908, 10.311, 20.316], [9.737, 0.262, 22.451], [2.38, 1.43, 18.617], [6.238, 6.946, 23.977], [9.739, 6.948, 23.976], [4.495, 9.351, 21.965], [4.486, 4.1, 21.969], [2.739, 0.262, 22.45], [2.754, 9.429, 15.236], [7.818, 10.467, 17.981], [0.988, 1.375, 22.167], [4.406, 9.606, 19.773], [4.491, 8.096, 23.55], [6.46, 5.723, 15.988], [2.74, 9.389, 23.919], [7.989, 2.846, 23.546], [4.731, 9.079, 16.0], [8.226, 4.605, 18.086], [7.989, 4.104, 21.964], [6.244, 1.695, 23.975], [7.988, 8.097, 23.551], [9.738, 4.14, 23.922], [6.242, 0.26, 22.45], [2.658, 5.5, 20.244], [7.732, 3.126, 12.213], [9.493, 6.232, 18.292], [6.347, 1.32, 18.597], [0.588, 1.17, 14.67], [0.989, 2.848, 23.554], [6.815, 8.652, 15.837], [2.74, 5.51, 22.455], [9.734, 9.389, 23.923], [8.055, 7.497, 18.49], [0.522, 2.307, 19.273], [1.991, 5.973, 15.764], [2.948, 8.261, 19.316], [2.394, 6.57, 17.991], [4.106, 5.156, 17.823], [4.327, 0.707, 18.446], [7.172, 8.789, 17.713], [8.043, 1.534, 12.935], [3.712, 5.775, 13.248], [4.346, 5.131, 15.533], [5.949, 1.785, 14.993], [10.138, 3.688, 15.287], [2.407, 7.446, 13.957], [0.313, 5.37, 15.316], [7.868, 3.933, 16.067], [2.931, 3.073, 19.616], [4.672, 0.541, 15.316], [9.243, 0.239, 12.803], [7.216, 9.293, 12.179], [6.266, 7.298, 13.466], [5.854, 3.075, 19.408]]}, "structure_after_r2SCAN": {"cell_angstrom": [10.5, 10.5, 29.0], "elements": "O O O O O O O O O O Si O O Si O Si O Si Si Si O O Si O Si Si O O O O O O O O O Si Si Si Si O O O O Si Si Si Si O O O O O O Si O Si Si Si O Si Si O O O Si O O O O O O O O O Hf O O Hf O O O O Hf Hf O Hf Hf O O O O O O O Hf Hf Hf O O O Hf O O O O Hf O O O O O Hf Hf O O O O Hf O O O Hf Hf O O Hf Hf O O O Hf O Hf O O Hf Hf O Hf O Hf O O O O O Y O O Ga Ga O Y Ga O Y Ga Y O O O O O O", "tags": "11111101011001100110110011000111111010000000110010101101010001010100000021221212222211112112111112211221111222121222221121212211222221111121221111111111111111111111", "positions_angstrom": [[0.207, 6.18, 13.625], [5.748, 3.616, 14.247], [9.041, 9.567, 10.482], [0.609, 0.806, 10.428], [9.668, 5.953, 11.139], [9.034, 6.342, 16.082], [4.453, 9.65, 6.784], [5.954, 1.068, 13.139], [8.537, 1.467, 6.335], [7.749, 5.173, 13.927], [4.225, 5.131, 11.843], [7.376, 3.233, 5.022], [0.946, 4.693, 7.024], [2.867, 2.561, 12.345], [5.589, 0.251, 10.642], [6.876, 3.673, 8.945], [5.668, 2.308, 6.547], [4.894, 0.328, 12.1], [0.682, 2.467, 10.258], [7.638, 4.477, 6.063], [7.61, 4.692, 9.951], [6.985, 2.102, 9.411], [7.037, 1.801, 5.807], [3.736, 7.984, 8.842], [9.661, 2.132, 15.283], [10.191, 10.231, 9.58], [4.227, 7.091, 6.436], [0.634, 2.072, 6.615], [2.06, 8.692, 6.917], [1.175, 7.733, 11.938], [3.893, 3.56, 11.638], [3.923, 5.88, 10.427], [3.445, 1.039, 12.102], [9.886, 3.468, 10.172], [9.167, 8.039, 12.724], [10.15, 5.696, 7.047], [6.749, 4.262, 13.025], [1.544, 3.213, 7.353], [5.978, 0.838, 9.194], [6.539, 0.26, 5.43], [0.088, 8.867, 8.749], [5.784, 6.479, 8.412], [7.687, 3.846, 7.561], [4.573, 2.698, 7.673], [5.857, 8.288, 12.205], [4.771, 6.982, 9.594], [0.469, 8.68, 7.167], [9.09, 5.178, 5.922], [5.655, 7.727, 10.72], [5.279, 3.87, 8.587], [5.831, 5.129, 12.038], [10.352, 9.984, 6.392], [1.438, 2.816, 11.65], [8.663, 9.422, 12.034], [9.738, 0.863, 8.522], [10.321, 6.946, 12.241], [5.798, 6.813, 6.805], [9.223, 4.955, 9.951], [4.536, 1.378, 8.629], [9.944, 0.983, 6.921], [3.575, 8.362, 7.254], [3.935, 7.308, 15.388], [6.461, 5.6, 5.976], [9.308, 1.89, 16.819], [6.073, 9.755, 6.646], [2.82, 2.674, 13.957], [9.519, 5.755, 8.541], [6.605, 8.215, 6.494], [3.15, 3.108, 7.012], [6.627, 10.364, 8.062], [1.504, 2.949, 8.941], [10.481, 7.232, 6.65], [3.958, 1.465, 22.068], [6.021, 2.356, 16.621], [0.456, 8.186, 23.458], [0.454, 9.44, 21.874], [4.843, 8.95, 17.874], [5.705, 5.601, 22.357], [4.595, 9.288, 12.602], [0.458, 6.714, 22.07], [5.704, 4.226, 23.827], [7.452, 9.442, 21.875], [9.206, 5.603, 22.357], [3.958, 2.934, 23.459], [-0.029, 7.653, 18.743], [0.579, 4.191, 19.767], [7.261, 6.92, 14.962], [9.157, 5.21, 20.139], [7.456, 6.717, 22.067], [8.113, 2.007, 14.662], [0.486, 10.487, 18.163], [0.459, 4.188, 21.878], [5.618, 0.184, 20.168], [2.158, 0.198, 20.233], [0.564, 9.249, 19.756], [9.102, 1.004, 18.589], [2.231, 1.014, 15.02], [2.208, 1.786, 23.885], [2.206, 4.227, 23.836], [7.657, 2.215, 19.326], [7.193, 4.119, 19.8], [9.201, 1.788, 23.885], [2.208, 7.038, 23.885], [5.701, 5.471, 20.236], [2.11, 1.988, 16.649], [3.944, 4.567, 19.623], [0.335, 5.114, 18.017], [5.705, 9.478, 23.833], [7.456, 1.47, 22.059], [3.956, 6.716, 22.066], [9.392, 10.379, 20.217], [9.204, 0.352, 22.358], [1.881, 1.504, 18.531], [5.705, 7.035, 23.884], [9.206, 7.038, 23.883], [3.962, 9.441, 21.872], [3.953, 4.189, 21.876], [2.206, 0.352, 22.357], [2.439, 9.451, 15.133], [7.349, 10.573, 17.882], [0.455, 1.464, 22.074], [3.906, 9.692, 19.686], [3.958, 8.186, 23.457], [6.143, 5.73, 15.951], [2.206, 9.479, 23.826], [7.456, 2.936, 23.454], [4.41, 9.106, 15.879], [7.779, 4.683, 18.009], [7.456, 4.194, 21.872], [5.71, 1.785, 23.882], [7.455, 8.186, 23.458], [9.204, 4.229, 23.829], [5.708, 0.349, 22.357], [2.154, 5.584, 20.151], [7.536, 3.153, 12.181], [9.052, 6.3, 18.23], [5.848, 1.404, 18.514], [0.296, 1.239, 14.62], [0.456, 2.937, 23.462], [6.485, 8.703, 15.773], [2.207, 5.599, 22.362], [9.201, 9.479, 23.83], [7.604, 7.558, 18.378], [0.036, 2.378, 19.228], [1.713, 6.037, 15.73], [2.465, 8.356, 19.231], [1.945, 6.636, 17.957], [3.685, 5.257, 17.767], [3.836, 0.781, 18.375], [6.738, 8.884, 17.652], [7.81, 1.552, 12.897], [3.485, 5.726, 13.157], [4.044, 5.164, 15.509], [5.608, 1.84, 14.893], [9.853, 3.756, 15.23], [2.187, 7.437, 13.875], [0.028, 5.432, 15.29], [7.547, 3.926, 16.009], [2.428, 3.163, 19.5], [4.366, 0.57, 15.242], [9.059, 0.307, 12.719], [7.077, 9.318, 12.157], [6.09, 7.305, 13.418], [5.354, 3.155, 19.321]]}, "run_times": ["melt and quench of 2 cells with the learned potential PET-MAD, 64 runs (164 atoms): 1,965 to 5,488 s each on 4 vCPUs (AMD EPYC, Intel Xeon).", "r²SCAN relaxation, 127 runs (164 atoms): 103 to 983 s each on 16 vCPUs (AMD EPYC, Intel Xeon).", "HSE06 single point, 4 runs (164 atoms): 441 to 606 s each on 16 vCPUs (AMD EPYC)."]}